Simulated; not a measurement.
{"formula": "Ni5HfO4(BO3)2", "space_group": "Pnma", "property": "band gap and magnetic moments under pressure", "method": {"name": "r²SCAN+U (U = 2.4 eV on Ni), from cells of slightly less and more volume with the shape and atoms relaxed, at 0 K", "program": "dft", "known_error": "In our tests of r²SCAN on nine mostly stiff crystals without moments, the gap's dE/d ln V was on average 1.0 eV from the measured one and its dE/dP 7 meV per GPa, though a soft crystal's error per GPa can be many times that, and those tests say nothing of a magnet's slopes."}, "notes": ["The slopes leave out spin–orbit coupling, which can change them.", "The remaining notes are on the crystal's structure and ground state.", "In our tests on oxides of divalent Mn or Ni, the gap in r²SCAN with a U was mostly too narrow, by up to 1.8 eV.", "r²SCAN+U can choose the wrong magnetic order, or give one to a crystal that really has none."], "caution": "Some of these results are doubtful; see the notes after them.", "values": {"gap_slope_with_pressure_meV_per_GPa": -4.4, "gap_slope_with_log_volume_eV": 0.78, "least_direct_gap_slope_with_log_volume_eV": null, "log_moment_slope_with_log_volume": 0.04, "hydrostatic_bulk_modulus_GPa": 177}, "structure": {"cell": {"a": 9.326, "b": 6.115, "c": 12.332}, "sites": [["Ni", "4a", 0, 0, 0], ["Ni", "4c", 0.0068, 0.25, 0.4977], ["Ni", "4c", 0.2619, 0.25, 0.386], ["Ni", "8d", 0.0009, 0.5056, 0.7169], ["Hf", "4c", 0.2397, 0.25, 0.8833], ["B", "4c", 0.2274, 0.25, 0.1439], ["B", "4c", 0.2772, 0.25, 0.6352], ["O", "4c", 0.1298, 0.25, 0.6401], ["O", "4c", 0.1517, 0.25, 0.2392], ["O", "4c", 0.1533, 0.25, 0.0451], ["O", "4c", 0.3521, 0.25, 0.7335], ["O", "4c", 0.3534, 0.25, 0.5399], ["O", "4c", 0.3752, 0.25, 0.1428], ["O", "8d", 0.1019, 0.4984, 0.8559], ["O", "8d", 0.1116, 0.5054, 0.4239]], "relaxed_in": "r²SCAN+U (U = 2.4 eV on Ni)", "starting_structure": "a measured one from the Crystallography Open Database"}, "ground_state": {"method": "r²SCAN+U", "program": "dft", "energy_above_hull_meV_per_atom": 0, "band_gap_eV": 3.38, "band_gap_with_spin_orbit_eV": 3.37, "magnetic_order": "antiferromagnetic"}, "notes_on_the_results": {"notes": ["With 2% less and more volume (steps of 0.02 in ln V), and the shape and atoms relaxed, in the same magnetic order, the pressure changes by +3.70 and −3.38 GPa, which is a bulk modulus of 177 GPa. Each 1% of volume changes a by 0.30%, b by 0.46% and c by 0.24%.", "The r²SCAN+U gap changes by −18 meV when squeezed and by +13 meV when stretched, so dE/d ln V is 0.78 eV and dE/dP is −4.4 meV per GPa.", "The least direct gap is given no slope, since the cell folds the bands of a smaller one.", "The integral of the spin density's size, which is 0.55 μB per atom, changes by −0.09% when squeezed and by +0.08% when stretched, so d ln m/d ln V is 0.04.", "A slope of under 1 eV in the volume is within the method's error, so even its sign is unsure."]}, "run_times": {"this_property": ["r²SCAN+U relaxation in a fixed cell, 6 runs (72 atoms, 60 k-points, spin-polarised): from 3.6 min (3 steps) to 7.1 min (5 steps) on 16 vCPUs (Intel Xeon), summing to 33 min.", "r²SCAN+U single point with band energies, 3 runs (72 atoms, 60 k-points, spin-polarised): from 3.0 min (bands at 35 k-points) to 5.5 min (bands at 88 k-points) on 16 vCPUs (Intel Xeon), summing to 12 min.", "Together these used 12 vCPU-hours."]}}